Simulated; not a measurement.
{"formula": "Y4Sb3Se", "space_group": "Cmmm", "property": "plasma frequency and Fermi velocity", "method": {"name": "r²SCAN+rVV10", "program": "The DFT code and BoltzTraP2 26.3.1", "known_error": "In our tests on 28 metals, its plasma frequencies missed the measured ones by 13% in the median and were mostly too high, most of all in the magnets Fe and FeSn, at 1.7 and 2.6 times the measured."}, "notes": ["BoltzTraP2 interpolated the bands from 1024 irreducible k-points. The sums over the Fermi surface are at 300 K, without spin–orbit coupling. The plasma frequency is Drude's, unscreened. All electrons are taken to have one mean free path λ, which isn't calculated. Correlations that make electrons heavier are left out."], "values": {"plasma_frequency_eV": 3.61, "rms_fermi_velocity_1e5_m_per_s": 7.64, "resistivity_times_mean_free_path_1e-16_ohm_m2": 28.9, "lowest_plasma_frequency_eV": 3.59, "highest_plasma_frequency_eV": 3.63, "resistivity_times_mean_free_path_along_best_axis_1e-16_ohm_m2": 28.4, "resistivity_times_mean_free_path_along_worst_axis_1e-16_ohm_m2": 29.3}, "structure": {"cell": {"a": 8.599, "b": 12.167, "c": 4.302}, "sites": [["Y", "4g", 0.2465, 0, 0], ["Y", "4j", 0, 0.2477, 0.5], ["Sb", "2c", 0.5, 0, 0.5], ["Sb", "4e", 0.25, 0.25, 0], ["Se", "2d", 0, 0, 0.5]], "relaxed_in": "r²SCAN+rVV10", "starting_structure": "a calculated one from the Alexandria database"}, "ground_state": {"method": "r²SCAN+rVV10", "program": "dft", "energy_above_hull_meV_per_atom": 5, "magnetic_order": "none"}, "notes_on_the_results": {"notes": ["The plasma frequency is 3.63 eV along b, 3.62 along c and 3.59 along a, with a root mean square of 3.61. On their own k-mesh, these sums have 0.24 states per eV and atom at the Fermi level.", "The resistivity times λ is 28.4 × 10⁻¹⁶ Ω m² along c, 29.0 along a and 29.3 along b, with a harmonic mean of 28.9."]}, "run_times": {"this_property": ["r²SCAN+rVV10 single point with band energies, 7 runs (8 atoms, 224 k-points): from 10 s (bands at 64 k-points) to 32 s (bands at 1,024 k-points) on 16 vCPUs (AMD EPYC), summing to 1.9 min.", "BoltzTraP2, band interpolation and Boltzmann transport, 4 runs (8 atoms, 3 bands): from 4 s (413 irreducible k-points) to 6 s (1,024 irreducible k-points) on 4 vCPUs (AMD EPYC), summing to 20 s.", "Together these used 32 vCPU-minutes."]}}